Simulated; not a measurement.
{"formula": "CsV2O4(IO3)3", "space_group": "Ima2", "property": "electric field gradients and quadrupole couplings", "method": {"name": "r²SCAN", "program": "dft", "known_error": "In our tests on 74 crystals, 83 quadrupole couplings of various elements lay typically 10% from the measured ones, and within 25% four times in five, though small ones can be far off."}, "notes": ["The gradients are for atoms at rest. Vzz is the tensor's principal value of largest size. A coupling is the size of eQVzz/h, for the isotope's tabulated quadrupole moment Q (Stone, IAEA, INDC(NDS)-0833, 2021). A site's number counts its element's sites in the structure's order.", "Spin–orbit coupling is left out, which can move the gradients at and beside I. In our tests it moved some heavy elements' by next to nothing, and Bi's in Bi₂Se₃ by over half.", "The remaining notes are on the crystal's structure and ground state.", "The gap in r²SCAN is typically 20 to 30% too narrow, by our tests."], "caution": "Some of these results are doubtful; see the notes after them.", "values": {"sites": {"Cs": {"Vzz_1e21_V_per_m2": 5.28, "asymmetry": 0.19, "isotope": "133Cs", "quadrupole_coupling_size_MHz": 0.438, "highest_NQR_line_MHz": 0.094}, "V": {"Vzz_1e21_V_per_m2": 7.11, "asymmetry": 0.92, "isotope": "51V", "quadrupole_coupling_size_MHz": 8.93, "highest_NQR_line_MHz": 1.74}, "I1": {"Vzz_1e21_V_per_m2": -58.9, "asymmetry": 0.4, "Vzz_axis": "at 48° to its shortest bond (to O)", "isotope": "127I", "quadrupole_coupling_size_MHz": 979, "highest_NQR_line_MHz": 285}, "I2": {"Vzz_1e21_V_per_m2": -56.9, "asymmetry": 0.36, "Vzz_axis": "at 55° to its shortest bond (to O)", "isotope": "127I", "quadrupole_coupling_size_MHz": 947, "highest_NQR_line_MHz": 277}, "O1": {"Vzz_1e21_V_per_m2": 2.73, "asymmetry": 0.29, "isotope": "17O", "quadrupole_coupling_size_MHz": 1.69, "highest_NQR_line_MHz": 0.498}, "O2": {"Vzz_1e21_V_per_m2": -5.16, "asymmetry": 0.15, "isotope": "17O", "quadrupole_coupling_size_MHz": 3.19, "highest_NQR_line_MHz": 0.953}, "O3": {"Vzz_1e21_V_per_m2": 14.5, "asymmetry": 0.06, "isotope": "17O", "quadrupole_coupling_size_MHz": 8.96, "highest_NQR_line_MHz": 2.69}, "O4": {"Vzz_1e21_V_per_m2": 13.5, "asymmetry": 0.1, "isotope": "17O", "quadrupole_coupling_size_MHz": 8.37, "highest_NQR_line_MHz": 2.51}, "O5": {"Vzz_1e21_V_per_m2": 13.5, "asymmetry": 0.34, "isotope": "17O", "quadrupole_coupling_size_MHz": 8.38, "highest_NQR_line_MHz": 2.46}, "O6": {"Vzz_1e21_V_per_m2": 14.1, "asymmetry": 0.28, "isotope": "17O", "quadrupole_coupling_size_MHz": 8.71, "highest_NQR_line_MHz": 2.58}, "O7": {"Vzz_1e21_V_per_m2": 14.2, "asymmetry": 0.43, "isotope": "17O", "quadrupole_coupling_size_MHz": 8.79, "highest_NQR_line_MHz": 2.55}, "O8": {"Vzz_1e21_V_per_m2": 1.82, "asymmetry": 0.68, "isotope": "17O", "quadrupole_coupling_size_MHz": 1.12, "highest_NQR_line_MHz": 0.314}}}, "structure": {"cell": {"a": 13.883, "b": 10.477, "c": 8.155}, "sites": [["Cs", "4b", 0.25, 0.1087, 0.0002], ["V", "8c", 0.129, 0.0169, 0.492], ["I", "4b", 0.25, 0.7312, 0.2198], ["I", "8c", 0.0075, 0.2446, 0.2661], ["O", "4a", 0, 0, 0.5299], ["O", "4b", 0.25, 0.5134, 0.9118], ["O", "4b", 0.25, 0.6719, 0.4256], ["O", "8c", 0.0198, 0.1661, 0.9524], ["O", "8c", 0.0979, 0.6454, 0.8081], ["O", "8c", 0.1041, 0.123, 0.3005], ["O", "8c", 0.1491, 0.6286, 0.1468], ["O", "8c", 0.1517, 0.1276, 0.6227]], "relaxed_in": "r²SCAN", "starting_structure": "a calculated one from the Materials Project"}, "ground_state": {"method": "r²SCAN", "program": "dft", "energy_above_hull_meV_per_atom": 0, "magnetic_order": "none"}, "notes_on_the_results": {"notes": ["By Löwdin's projections, I1's p orbital along the axis of Vzz holds 1.11 electrons, and the two across it 0.83 each on average; I2's p orbital along the axis of Vzz holds 1.15 electrons, and the two across it 0.83 each on average. These counts move charge from anions to cations, so they compare only between sites with like neighbours, and to about 0.03 electron. In our tests such counts followed large changes of a gradient, but not always those of about 10%.", "Where the asymmetry is near 1, Vzz's sign and axis say little."]}, "run_times": {"this_property": ["r²SCAN single point with electric field gradients (38 atoms, 72 k-points): 44 s on 16 vCPUs (Intel Xeon).", "r²SCAN single point (38 atoms, 72 k-points): 50 s on 16 vCPUs (Intel Xeon).", "Together these used 25 vCPU-minutes."]}}